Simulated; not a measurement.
{"formula": "SrCoOSe", "space_group": "P6_3mc", "property": "magnetic ground state among collinear orders", "method": {"name": "r²SCAN", "program": "dft", "known_error": "On insulators without a U in our tests, it told rightly whether a magnet has a net moment or is an antiferromagnet in 124 of 135, missed measured ordered moments by 0.4 μB on average, and gave an order to 9 of 22 that really have none. Its competing phases and elements may have used one too. Put on one zero, their energies agreed within 0.13 meV per atom in nine of ten, but about one magnetic run in fifty ended in another state."}, "notes": ["The moments are spins alone, and a site's is that within a sphere whose radius is about 0.4 of its atom's shortest bond.", "r²SCAN puts the magnetic metals Cr, Fe and Co too low in energy beside many of their compounds, so this crystal's energy above the hull may be too high."], "caution": "Some of these results are doubtful; see the notes after them.", "values": {"magnetic_order": "antiferromagnetic", "kind_of_order_is_decided_in_this_method": true, "net_moment_μB_per_formula_unit": 0.0, "site_moments_μB": {"Co": [2.17, -2.17], "O": [0.16, -0.16], "Se": [0.03, -0.03]}, "list_of_orders": [{"order": "the ground state's order (spins opposed in 2/3 of the Co–Co pairs at 4.03 Å, all at 5.71 Å and 1/3 at 6.99 Å)", "energy_meV_per_magnetic_atom": -27}, {"order": "spins opposed in 2/3 of the Co–Co pairs at 4.03 Å, none at 5.71 Å and 5/9 at 6.99 Å", "energy_meV_per_magnetic_atom": -27}, {"order": "spins opposed in 2/3 of the Co–Co pairs at 4.03 Å, all at 5.71 Å and 4/9 at 6.99 Å", "energy_meV_per_magnetic_atom": -24}, {"order": "spins opposed in 2/3 of the Co–Co pairs at 4.03 Å, half at 5.71 Å and 5/9 at 6.99 Å", "energy_meV_per_magnetic_atom": -23}, {"order": "parallel spins", "energy_meV_per_magnetic_atom": 0}]}, "structure": {"cell": {"a": 4.02, "c": 11.441}, "sites": [["Sr", "2b", "1/3", "2/3", 0], ["Co", "2a", 0, 0, 0.2243], ["O", "2a", 0, 0, 0.0633], ["Se", "2b", "1/3", "2/3", 0.2966]], "relaxed_in": "r²SCAN", "starting_structure": "a calculated one from the Alexandria database"}, "ground_state": {"method": "r²SCAN", "program": "dft", "energy_above_hull_meV_per_atom": 23}, "notes_on_the_results": {"notes": ["By their coarse meshes of k-points, the list's energies can be several meV off.", "Spins are opposed in 2/3 of the Co–Co pairs at 4.02 Å and in all at 5.72 Å.", "This is the lowest state found from nine collinear starts. The list's distances and energies, per Co, are from rougher runs with fewer k-points, on the structure relaxed from parallel spins. With the two compared states relaxed and with the full k-points, this state lies 28 meV per Co below parallel spins. The list leaves out further states, from −23 up.", "By our own fit to the orders' energies, the Co–Co pairs at 4.03 Å favour opposed spins, yet this order has 1/3 of them parallel. So a non-collinear order, which this search leaves out, is likely to be lower.", "In its magnetic order, a distortion shifts atoms by up to 0.01 Å, which is averaged out in the structure that is given.", "Without a U, the gap in r²SCAN of a compound with moments on an open d shell can be several times too narrow."]}}